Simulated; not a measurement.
{"formula": "CdZnSe2", "space_group": "Pmn2_1", "property": "point defect", "of": {"defect": "Li on Zn's site"}, "method": {"name": "DD-RSH-CAM supercell at one k-point, with the atoms held where r²SCAN+rVV10 left them after a search in PBEsol, and corrected for its size", "program": "VASP 6.6.1, with our DFT code for the band gap and the permittivities, and pydefect 0.10.1 for the correction", "known_error": "Four deep acceptors' levels were 0.4 to 1.2 eV deeper than measured."}, "notes": ["Charges from +1 to −1 were calculated, in a supercell of 48 atoms whose images lie 9.9 Å apart. There, at one mean-value k-point, away from Γ, VASP relaxed ten defect structures with PBEsol, and then, with r²SCAN+rVV10, the best at each charge that the defect held. A relaxation stops, often at its first step in the second functional, once it is predicted to gain under 4 meV more in the first or 8 meV in the second, and that gain is counted. One that runs out of steps may have up to 50 meV left. The size correction (after Kumagai and Oba) uses a static permittivity of 9.4 to 9.8 by axis.", "Only the nearest neighbours are listed, so longer bonds may be left out.", "A shallow level's depth isn't the hybrid's own, since the model takes its mass and permittivity from the study in r²SCAN.", "The remaining notes are on the crystal's structure and ground state.", "The gap in r²SCAN+rVV10 is typically 20 to 30% too narrow, by our tests."], "caution": "Some of these results are doubtful; see the notes after them.", "structure": {"cell": {"a": 4.119, "b": 7.26, "c": 6.751}, "sites": [["Cd", "2a", 0, 0.0935, 0], ["Zn", "2a", 0, 0.4228, 0.4973], ["Se", "2a", 0, 0.1042, 0.6106], ["Se", "2a", 0, 0.4351, 0.1325]], "relaxed_in": "r²SCAN+rVV10", "starting_structure": "a calculated one from the Alexandria database"}, "values": {"host_band_gap_eV": 2.41, "stable_charges": [0, -1], "transition_levels": [{"charges": "0/-1", "above_valence_band_eV": 0.07, "below_conduction_band_eV": 2.34, "kind": "shallow acceptor"}]}, "ground_state": {"method": "r²SCAN+rVV10", "program": "our DFT code", "energy_above_hull_meV_per_atom": 17, "magnetic_order": "none"}, "notes_on_the_results": {"notes": ["VASP then ran DD-RSH-CAM on three of the defect's structures and on the perfect cell, with the atoms held. Those are the states that were stable in r²SCAN or might become so, and the hybrid hasn't tested any other charge. The valence-band top is the perfect cell's highest level, moved by r²SCAN's step from its k-point to the true top, and the gap of 2.4 eV is DD-RSH-CAM's by our DFT code. DD-RSH-CAM's share of exact exchange falls from 100% at short range to 16% at long range, which is the inverse of the crystal's electronic permittivity, and is half way between at 0.4 Å.", "As the Fermi level rises through the gap, the defect's charge goes from 0 to −1. (0/−1) is shallow: no deeper state of its hole was found, and a hydrogen-like model with a calculated band mass of 0.46 free-electron masses binds it by roughly 0.068 eV. No positive state was found to be stable in the gap (though +1 misses by only 0.04 eV).", "Counting from the valence-band top, the study from r²SCAN+rVV10's energies, in HSE06's gap of 1.8 eV, has (0/−1) shallow, about 0.068 eV from the valence-band top by a hydrogen-like model.", "At a charge of −1, it has 4 Se at 2.48 to 2.52 Å, where Zn had 4 Se at 2.44 to 2.48 Å.", "In DD-RSH-CAM some of the charge is in a band at a charge of 0, so that state is left out.", "At a charge of +1, DD-RSH-CAM leaves a force of 0.8 eV/Å, net of any in the perfect cell, on an atom of a localised state that misses being stable by 0.04 eV, so that state might gain up to some tenths of an eV by relaxing.", "These further numbers aren't settled. A state at a charge of 0 isn't counted, since some of the charge is in a band. If it is counted, then by DD-RSH-CAM's own states, at +1, 0 and −1, (0/−1) lies 0.26 eV above the valence-band top. The energy of so spread a hole depends on the cell. At its one k-point, the perfect crystal's highest filled level lies 0.22 eV below the valence-band top, and the hole gains up to 0.27 eV by exchange with itself.", "The remaining notes are on the crystal's structure and ground state.", "Another structure of this formula, one built by analogy in space group I-42d, lies 13 meV per atom below the crystal."]}, "run_times": {"this_property": ["Our DFT code, r²SCAN DFPT permittivity and Born charges with their ground state (8 atoms, 128 k-points, further k-points of its own for the field's response): 1.7 min on 16 vCPUs (AMD EPYC).", "Our DFT code, RPA@r²SCAN dielectric matrix at one q-point with its ground state (8 atoms, 2 k-points, 842 empty bands, 150 eV screening cutoff): 16 s on 16 vCPUs (AMD EPYC).", "Our DFT code, DD-RSH-CAM single point (8 atoms, 108 k-points): 2.4 min on 16 vCPUs (AMD EPYC).", "Our DFT code, r²SCAN single point, 2 runs (8 atoms): 6 s (54 k-points) and 13 s (180 k-points) on 4 vCPUs (AMD EPYC).", "Our DFT code, r²SCAN single point with band energies, 3 runs (8 atoms): from 7 s (54 k-points, bands at 4 k-points) to 16 s (108 k-points, bands at 4 k-points) on 4 vCPUs (AMD EPYC), summing to 36 s.", "Our DFT code, HSE06 single point (8 atoms, 108 k-points): 83 s on 16 vCPUs (AMD EPYC).", "Our DFT code, r²SCAN DFPT Γ-point phonons, permittivity and Born charges with their ground state (8 atoms, 128 k-points, further k-points of its own for the field's response): 2.5 min on 16 vCPUs (AMD EPYC).", "pydefect, finite-size charge corrections, 11 runs: 2 s each on 4 vCPUs (AMD EPYC), summing to 22 s.", "Its runs, timed or not, include those on the perfect crystal, and the semilocal search for the defect's structures."]}}